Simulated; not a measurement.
{"material": "amorphous La₀.₉Ti₀.₁O₁.₅₅ on SiGe", "family": "amorphous insulators on silicon, germanium and other cubic channels", "design": {"channel": "SiGe", "host": "La", "guest": "Ti", "share": 0.1, "nitrogen": 0}, "what": "one periodic stack of amorphous La₀.₉Ti₀.₁O₁.₅₅ and SiGe(001), with two interfaces", "formula": "La38Ti4Ge44O81Si44", "method": "A stack is periodic, with two abrupt interfaces on SiGe(001), and has no native oxide, interlayer, hydrogen or fixed charge. The insulator has just enough extra anions to take the electrons of the faces' cut bonds. The channel is an unstrained, ordered cell of eight atoms, and not a random alloy. The insulator was melted and quenched between the faces by the learned potential PET-MAD, with every mass set to 25 u, under restraints that keep the channel whole, its back bonds free of anions, the anions apart and the film unpolarised. Then r²SCAN relaxed it for up to about eight steps at one k-point, with the channel's inner planes held, and lined up the two sides by the potentials at their atoms. The insulator's edges are medians over 6 cells of the glass alone, which PET-MAD quenched and r²SCAN relaxed. They are from PBE0 with 1/ε∞ of exact exchange, in one snapshot of PET-MAD's zero-point and 300 K vibrations. The channel's edges are HSE06's at r²SCAN's lattice, with the valence edge raised as spin–orbit coupling raises r²SCAN's. The code is our DFT code, but for the channel's lattice and spin–orbit shift and the glass's ε∞, which are VASP's.", "check_against_measurements": {"summary": "This method failed its check, against internal photoemission from one group on 12 channels and photoemission from seven groups on silicon. Between channels, a change in the insulator's conduction edge over the channel's valence edge was 0.68 eV off (root mean square), where 0.5 was allowed and predicting no change gives 0.70. A change of insulator was 0.69 eV off for electrons, against 0.64, and 0.87 for holes, against 0.92. Without silica, both were about twice as far off as predicting no change. Against internal photoemission, the conduction edges of insulators other than silica lay 0.5 eV too low on silicon, on average, and 0.5 eV too high on germanium. Barriers for holes were 0.7 eV too high on average, and Al₂O₃'s and HfO₂'s on silicon 0.9 to 2.3 eV too high. Nine of the alloy channels weren't compared, SiGe among them. The channel's gap, which the barrier for electrons subtracts, is unchecked, as are the density, the permittivity and the bonds.", "properties": {}}, "caveats": ["The potential feels no long-range field, and it sets where the ions near the interface end up, and so the interface's dipole. Melting eight pairs again in r²SCAN moved their mean barriers by up to 0.7 eV, and the standard errors leave that out.", "A stack has a gap if r²SCAN gives it over 0.3 eV at its one k-point. The others are averaged in, and the mean is unsound if they are the majority.", "By our own rule, a cell is partly crystallised if its cations' strongest Bragg peak is over half a perfect crystal's. Glassy ones have 0.15 to 0.4 of it, and some lie between.", "The hybrid's gaps of these glasses can miss those of real films by about 2 eV either way. Silica's is 9.9 eV against a measured 8.9 (Afanas'ev and Stesmans, 2000)."], "this_stack": {"electron_barrier_ev": 1.77, "hole_barrier_ev": 2.461, "r2scan_gap_at_one_k_point_ev": 1.152}, "mean_of_all_stacks": {"electron_barrier_ev": 2.375, "hole_barrier_ev": 1.857, "percent_with_a_gap": 90.0}, "partly_crystallised": false, "strongest_bragg_peak_of_the_cations": 0.319, "mean_atom_of_the_channel_faces": {"bonds_to_insulator_anions": 2.062, "bonds_to_insulator_cations": 0.0, "bonds_along_the_face": 0.0, "share_with_under_four_bonds": 0.0}, "largest_force_left_ev_angstrom": 0.25, "quench_ps": 14.7, "structure_from_learned_potential": {"lattice_angstrom": [[11.106, 0.0, 0.0], [0.0, 11.106, 0.0], [0.0, 0.0, 32.046]], "sites_fractional": [["Si", 0.9913, 0.9769, 0.44], ["Ge", 0.2761, 0.2653, 0.4288], ["Si", 0.0258, 0.5206, 0.4343], ["Ge", 0.237, 0.7372, 0.4293], ["Si", 0.5364, 0.0111, 0.4324], ["Ge", 0.738, 0.2442, 0.4295], ["Si", 0.4962, 0.4676, 0.4328], ["Ge", 0.7816, 0.7659, 0.4355], ["Si", 0.1274, 0.3804, 0.3904], ["Ge", 0.3897, 0.1159, 0.3898], ["Si", 0.1171, 0.8773, 0.3902], ["Ge", 0.3898, 0.6197, 0.3918], ["Si", 0.6215, 0.3725, 0.3851], ["Ge", 0.8924, 0.1232, 0.3939], ["Si", 0.6357, 0.8717, 0.3903], ["Ge", 0.8904, 0.6265, 0.3903], ["Si", 0.0068, 0.2517, 0.3481], ["Ge", 0.2471, 0.0008, 0.3478], ["Si", 0.0046, 0.7521, 0.3455], ["Ge", 0.2518, 0.5043, 0.3469], ["Si", 0.5018, 0.2462, 0.3446], ["Ge", 0.7548, 0.005, 0.3478], ["Si", 0.5074, 0.7507, 0.3478], ["Ge", 0.7514, 0.5055, 0.3474], ["Si", 0.1223, 0.125, 0.3033], ["Ge", 0.3778, 0.375, 0.3033], ["Si", 0.1223, 0.625, 0.3033], ["Ge", 0.3778, 0.875, 0.3033], ["Si", 0.6223, 0.125, 0.3033], ["Ge", 0.8778, 0.375, 0.3033], ["Si", 0.6223, 0.625, 0.3033], ["Ge", 0.8778, 0.875, 0.3033], ["Si", 0.0027, 0.0, 0.2599], ["Ge", 0.2472, 0.25, 0.2599], ["Si", 0.0027, 0.5, 0.2599], ["Ge", 0.2472, 0.75, 0.2599], ["Si", 0.5027, 0.0, 0.2599], ["Ge", 0.7472, 0.25, 0.2599], ["Si", 0.5027, 0.5, 0.2599], ["Ge", 0.7472, 0.75, 0.2599], ["Si", 0.1223, 0.375, 0.2166], ["Ge", 0.3778, 0.125, 0.2166], ["Si", 0.1223, 0.875, 0.2166], ["Ge", 0.3778, 0.625, 0.2166], ["Si", 0.6223, 0.375, 0.2166], ["Ge", 0.8778, 0.125, 0.2166], ["Si", 0.6223, 0.875, 0.2166], ["Ge", 0.8778, 0.625, 0.2166], ["Si", 0.0027, 0.25, 0.1733], ["Ge", 0.2472, 0.0, 0.1733], ["Si", 0.0027, 0.75, 0.1733], ["Ge", 0.2472, 0.5, 0.1733], ["Si", 0.5027, 0.25, 0.1733], ["Ge", 0.7472, 0.0, 0.1733], ["Si", 0.5027, 0.75, 0.1733], ["Ge", 0.7472, 0.5, 0.1733], ["Si", 0.1223, 0.125, 0.13], ["Ge", 0.3778, 0.375, 0.13], ["Si", 0.1223, 0.625, 0.13], ["Ge", 0.3778, 0.875, 0.13], ["Si", 0.6223, 0.125, 0.13], ["Ge", 0.8778, 0.375, 0.13], ["Si", 0.6223, 0.625, 0.13], ["Ge", 0.8778, 0.875, 0.13], ["Si", 0.9997, 0.0028, 0.0882], ["Ge", 0.2507, 0.2497, 0.0868], ["Si", 0.0065, 0.5002, 0.0847], ["Ge", 0.2487, 0.7479, 0.0845], ["Si", 0.5027, 0.0008, 0.0859], ["Ge", 0.7446, 0.2499, 0.0837], ["Si", 0.5033, 0.498, 0.084], ["Ge", 0.7474, 0.7501, 0.0864], ["Si", 0.1287, 0.3751, 0.0406], ["Ge", 0.408, 0.1548, 0.0443], ["Si", 0.1173, 0.8805, 0.0456], ["Ge", 0.3878, 0.6303, 0.0385], ["Si", 0.6152, 0.3685, 0.0372], ["Ge", 0.8871, 0.1301, 0.042], ["Si", 0.621, 0.8708, 0.0413], ["Ge", 0.8882, 0.6364, 0.0431], ["Si", 0.0352, 0.2272, 0.9972], ["Ge", 0.253, 0.0271, 0.0161], ["Si", 0.9854, 0.7807, 0.9972], ["Ge", 0.2657, 0.4935, 0.995], ["Si", 0.5084, 0.3176, 0.9721], ["Ge", 0.769, 0.9837, 0.0016], ["Si", 0.5355, 0.7266, 0.9928], ["Ge", 0.7482, 0.5157, 0.0034], ["O", 0.9544, 0.7367, 0.5794], ["O", 0.9927, 0.8883, 0.8794], ["O", 0.7349, 0.7065, 0.4835], ["O", 0.3832, 0.5713, 0.5277], ["La", 0.4116, 0.0248, 0.7122], ["O", 0.1103, 0.3728, 0.8771], ["La", 0.2978, 0.0049, 0.5145], ["La", 0.523, 0.7135, 0.5035], ["O", 0.4835, 0.7271, 0.7588], ["O", 0.3022, 0.9536, 0.9701], ["O", 0.9965, 0.2442, 0.8116], ["O", 0.0566, 0.0242, 0.4817], ["O", 0.1273, 0.6333, 0.862], ["O", 0.3115, 0.7972, 0.8141], ["La", 0.2468, 0.0223, 0.8289], ["O", 0.3134, 0.5607, 0.7657], ["La", 0.0263, 0.5484, 0.7176], ["La", 0.2467, 0.738, 0.6505], ["O", 0.8993, 0.0376, 0.7237], ["O", 0.8684, 0.123, 0.877], ["O", 0.8836, 0.8848, 0.4553], ["O", 0.6791, 0.5354, 0.7529], ["O", 0.3509, 0.203, 0.8488], ["La", 0.7982, 0.9075, 0.8941], ["La", 0.2947, 0.3198, 0.9035], ["O", 0.8163, 0.4746, 0.9548], ["O", 0.4748, 0.7544, 0.6369], ["La", 0.122, 0.9575, 0.929], ["La", 0.9571, 0.9375, 0.5511], ["Ti", 0.2988, 0.7284, 0.7634], ["O", 0.2857, 0.793, 0.4787], ["O", 0.1601, 0.9436, 0.5651], ["O", 0.1459, 0.224, 0.5652], ["La", 0.3373, 0.3448, 0.5294], ["O", 0.9517, 0.463, 0.4721], ["O", 0.2089, 0.5491, 0.6764], ["La", 0.851, 0.2358, 0.6051], ["O", 0.1382, 0.1243, 0.9861], ["O", 0.7566, 0.2922, 0.4817], ["La", 0.0042, 0.5368, 0.9169], ["La", 0.3439, 0.4049, 0.7074], ["O", 0.8449, 0.6599, 0.8818], ["O", 0.0449, 0.2721, 0.6476], ["O", 0.7135, 0.0364, 0.9521], ["O", 0.8785, 0.3637, 0.8787], ["O", 0.435, 0.1499, 0.5427], ["O", 0.1789, 0.0753, 0.6982], ["O", 0.5327, 0.6906, 0.857], ["La", 0.555, 0.8621, 0.8136], ["O", 0.3699, 0.3665, 0.6026], ["O", 0.0535, 0.7296, 0.9568], ["O", 0.5914, 0.3869, 0.9376], ["O", 0.4956, 0.9572, 0.4767], ["La", 0.0755, 0.9093, 0.7249], ["O", 0.3757, 0.3819, 0.9756], ["La", 0.6082, 0.6908, 0.7011], ["O", 0.448, 0.2228, 0.6868], ["La", 0.862, 0.0614, 0.7978], ["La", 0.5348, 0.2079, 0.8178], ["O", 0.589, 0.0028, 0.867], ["O", 0.2434, 0.6178, 0.5959], ["O", 0.4316, 0.8536, 0.5559], ["La", 0.7758, 0.2582, 0.9298], ["O", 0.6572, 0.2879, 0.5699], ["O", 0.4917, 0.7719, 0.9472], ["O", 0.1504, 0.3784, 0.7404], ["La", 0.1567, 0.0948, 0.6213], ["O", 0.1283, 0.132, 0.8842], ["O", 0.7073, 0.1991, 0.6585], ["O", 0.4854, 0.3469, 0.7643], ["O", 0.0405, 0.7682, 0.6675], ["O", 0.5772, 0.5152, 0.4704], ["O", 0.6207, 0.9957, 0.5999], ["O", 0.5953, 0.923, 0.7021], ["O", 0.4373, 0.0336, 0.7859], ["O", 0.3463, 0.4866, 0.8575], ["O", 0.6231, 0.6022, 0.5565], ["O", 0.3899, 0.3744, 0.4494], ["La", 0.6612, 0.3424, 0.7153], ["O", 0.7799, 0.8792, 0.8194], ["La", 0.7603, 0.4873, 0.5196], ["Ti", 0.4868, 0.8986, 0.606], ["O", 0.0591, 0.9625, 0.7935], ["La", 0.9888, 0.7464, 0.8249], ["La", 0.4773, 0.9877, 0.9299], ["O", 0.8844, 0.8795, 0.9778], ["La", 0.1928, 0.6507, 0.5286], ["O", 0.3796, 0.0023, 0.6306], ["La", 0.0181, 0.2719, 0.5094], ["La", 0.762, 0.9861, 0.6677], ["La", 0.6645, 0.566, 0.9001], ["La", 0.1692, 0.4598, 0.8124], ["O", 0.1284, 0.6206, 0.4502], ["O", 0.7821, 0.7621, 0.6581], ["O", 0.9776, 0.2681, 0.9533], ["La", 0.1109, 0.4348, 0.6058], ["O", 0.4786, 0.1922, 0.9477], ["O", 0.8569, 0.1216, 0.5409], ["O", 0.1229, 0.7194, 0.7588], ["O", 0.2974, 0.9166, 0.8884], ["O", 0.2301, 0.2145, 0.4788], ["O", 0.1563, 0.4483, 0.5315], ["Ti", 0.9207, 0.7032, 0.6332], ["La", 0.5093, 0.2037, 0.6179], ["La", 0.8222, 0.4104, 0.8037], ["O", 0.2194, 0.5272, 0.9429], ["O", 0.9474, 0.0319, 0.6173], ["La", 0.6481, 0.1308, 0.5236], ["O", 0.7224, 0.2202, 0.7795], ["O", 0.2932, 0.8364, 0.717], ["La", 0.0201, 0.2289, 0.7184], ["O", 0.9487, 0.5463, 0.6437], ["O", 0.6426, 0.6287, 0.9806], ["O", 0.8796, 0.3795, 0.7258], ["O", 0.9797, 0.5434, 0.7927], ["O", 0.5287, 0.5028, 0.6746], ["La", 0.5087, 0.5355, 0.8003], ["Ti", 0.002, 0.2375, 0.8685], ["La", 0.4703, 0.5555, 0.601], ["O", 0.9197, 0.3871, 0.5614], ["O", 0.631, 0.1212, 0.4446], ["O", 0.6413, 0.4268, 0.8437], ["La", 0.3204, 0.683, 0.8865]]}, "structure_after_r2scan": {"lattice_angstrom": [[11.106, 0.0, 0.0], [0.0, 11.106, 0.0], [0.0, 0.0, 32.046]], "sites_fractional": [["Si", 0.9864, 0.9715, 0.4406], ["Ge", 0.2693, 0.2628, 0.4289], ["Si", 0.0188, 0.5178, 0.4342], ["Ge", 0.231, 0.7328, 0.4299], ["Si", 0.5287, 0.0089, 0.4326], ["Ge", 0.7318, 0.2394, 0.4301], ["Si", 0.4897, 0.4635, 0.433], ["Ge", 0.7737, 0.7647, 0.436], ["Si", 0.1234, 0.3781, 0.3905], ["Ge", 0.3834, 0.1151, 0.3902], ["Si", 0.1138, 0.8732, 0.3906], ["Ge", 0.3854, 0.6188, 0.3927], ["Si", 0.6179, 0.3692, 0.3858], ["Ge", 0.8888, 0.1218, 0.395], ["Si", 0.6306, 0.8708, 0.3905], ["Ge", 0.8832, 0.6252, 0.3907], ["Si", 0.0036, 0.2493, 0.348], ["Ge", 0.2443, 0.9976, 0.3476], ["Si", 0.0006, 0.7489, 0.3456], ["Ge", 0.2496, 0.502, 0.3469], ["Si", 0.4988, 0.2435, 0.3447], ["Ge", 0.7525, 0.0029, 0.348], ["Si", 0.5042, 0.7488, 0.3478], ["Ge", 0.748, 0.502, 0.3472], ["Si", 0.1223, 0.125, 0.3033], ["Ge", 0.3778, 0.375, 0.3033], ["Si", 0.1223, 0.625, 0.3033], ["Ge", 0.3778, 0.875, 0.3033], ["Si", 0.6223, 0.125, 0.3033], ["Ge", 0.8778, 0.375, 0.3033], ["Si", 0.6223, 0.625, 0.3033], ["Ge", 0.8778, 0.875, 0.3033], ["Si", 0.0027, 0.0, 0.2599], ["Ge", 0.2472, 0.25, 0.2599], ["Si", 0.0027, 0.5, 0.2599], ["Ge", 0.2472, 0.75, 0.2599], ["Si", 0.5027, 0.0, 0.2599], ["Ge", 0.7472, 0.25, 0.2599], ["Si", 0.5027, 0.5, 0.2599], ["Ge", 0.7472, 0.75, 0.2599], ["Si", 0.1223, 0.375, 0.2166], ["Ge", 0.3778, 0.125, 0.2166], ["Si", 0.1223, 0.875, 0.2166], ["Ge", 0.3778, 0.625, 0.2166], ["Si", 0.6223, 0.375, 0.2166], ["Ge", 0.8778, 0.125, 0.2166], ["Si", 0.6223, 0.875, 0.2166], ["Ge", 0.8778, 0.625, 0.2166], ["Si", 0.0027, 0.25, 0.1733], ["Ge", 0.2472, 0.0, 0.1733], ["Si", 0.0027, 0.75, 0.1733], ["Ge", 0.2472, 0.5, 0.1733], ["Si", 0.5027, 0.25, 0.1733], ["Ge", 0.7472, 0.0, 0.1733], ["Si", 0.5027, 0.75, 0.1733], ["Ge", 0.7472, 0.5, 0.1733], ["Si", 0.1223, 0.125, 0.13], ["Ge", 0.3778, 0.375, 0.13], ["Si", 0.1223, 0.625, 0.13], ["Ge", 0.3778, 0.875, 0.13], ["Si", 0.6223, 0.125, 0.13], ["Ge", 0.8778, 0.375, 0.13], ["Si", 0.6223, 0.625, 0.13], ["Ge", 0.8778, 0.875, 0.13], ["Si", 0.9989, 0.0028, 0.0886], ["Ge", 0.2481, 0.2513, 0.0871], ["Si", 0.0025, 0.5022, 0.086], ["Ge", 0.2482, 0.7487, 0.0844], ["Si", 0.4989, 0.0032, 0.0869], ["Ge", 0.7413, 0.2526, 0.0845], ["Si", 0.4986, 0.5036, 0.0847], ["Ge", 0.746, 0.751, 0.087], ["Si", 0.1195, 0.3756, 0.0424], ["Ge", 0.4061, 0.1564, 0.0445], ["Si", 0.118, 0.8821, 0.0454], ["Ge", 0.3843, 0.6317, 0.0368], ["Si", 0.6101, 0.3755, 0.0393], ["Ge", 0.8806, 0.1294, 0.0439], ["Si", 0.6186, 0.8745, 0.0433], ["Ge", 0.8849, 0.6351, 0.0436], ["Si", 0.0218, 0.2295, 0.9995], ["Ge", 0.247, 0.0356, 0.0155], ["Si", 0.9832, 0.7783, 0.9995], ["Ge", 0.2601, 0.4844, 0.9976], ["Si", 0.4984, 0.3307, 0.9767], ["Ge", 0.7668, 0.9829, 0.003], ["Si", 0.534, 0.7388, 0.9934], ["Ge", 0.7386, 0.5212, 0.0041], ["O", 0.9411, 0.7307, 0.5818], ["O", 0.9727, 0.8871, 0.8816], ["O", 0.7238, 0.7057, 0.4836], ["O", 0.371, 0.5635, 0.5279], ["La", 0.3929, 0.0167, 0.7134], ["O", 0.1036, 0.3666, 0.8793], ["La", 0.2856, 0.998, 0.5156], ["La", 0.5113, 0.7072, 0.5042], ["O", 0.4689, 0.7159, 0.7602], ["O", 0.2945, 0.9765, 0.9672], ["O", 0.9835, 0.2404, 0.813], ["O", 0.0513, 0.0164, 0.4829], ["O", 0.1125, 0.6276, 0.8645], ["O", 0.2979, 0.79, 0.8147], ["La", 0.2333, 0.0074, 0.8321], ["O", 0.2988, 0.5503, 0.7668], ["La", 0.0099, 0.5388, 0.7182], ["La", 0.228, 0.7302, 0.6509], ["O", 0.8852, 0.0274, 0.7267], ["O", 0.8526, 0.1255, 0.8785], ["O", 0.8783, 0.8801, 0.4559], ["O", 0.6601, 0.5228, 0.7545], ["O", 0.3732, 0.1584, 0.8716], ["La", 0.7785, 0.897, 0.8962], ["La", 0.2931, 0.3255, 0.9055], ["O", 0.794, 0.4694, 0.9551], ["O", 0.4584, 0.7458, 0.639], ["La", 0.1036, 0.9564, 0.9312], ["La", 0.947, 0.9301, 0.5527], ["Ti", 0.2835, 0.7185, 0.7643], ["O", 0.2775, 0.7871, 0.4797], ["O", 0.1498, 0.932, 0.5666], ["O", 0.1306, 0.2141, 0.5655], ["La", 0.3256, 0.339, 0.5296], ["O", 0.945, 0.4613, 0.4725], ["O", 0.1918, 0.5384, 0.6764], ["La", 0.8367, 0.2276, 0.6059], ["O", 0.1267, 0.1299, 0.9883], ["O", 0.7507, 0.2868, 0.4825], ["La", 0.9909, 0.5302, 0.9183], ["La", 0.3266, 0.3949, 0.7086], ["O", 0.833, 0.6572, 0.8851], ["O", 0.0342, 0.2652, 0.6491], ["O", 0.7138, 0.0326, 0.9534], ["O", 0.8712, 0.3645, 0.8801], ["O", 0.4215, 0.1431, 0.5441], ["O", 0.1654, 0.0651, 0.6999], ["O", 0.5176, 0.6867, 0.8571], ["La", 0.5458, 0.8546, 0.8111], ["O", 0.3537, 0.3596, 0.6033], ["O", 0.0489, 0.726, 0.9588], ["O", 0.5347, 0.4317, 0.942], ["O", 0.487, 0.9551, 0.477], ["La", 0.0607, 0.8997, 0.7267], ["O", 0.3511, 0.3492, 0.9833], ["La", 0.5909, 0.68, 0.7019], ["O", 0.4307, 0.2129, 0.6878], ["La", 0.8513, 0.0529, 0.8013], ["La", 0.5225, 0.199, 0.8204], ["O", 0.5879, 0.9925, 0.8662], ["O", 0.2324, 0.6109, 0.5964], ["O", 0.4209, 0.8458, 0.5565], ["La", 0.7564, 0.2535, 0.9286], ["O", 0.6426, 0.2792, 0.571], ["O", 0.4939, 0.7916, 0.9486], ["O", 0.1338, 0.3697, 0.7423], ["La", 0.1431, 0.0867, 0.6225], ["O", 0.1127, 0.1233, 0.8836], ["O", 0.6939, 0.1912, 0.6604], ["O", 0.4668, 0.3347, 0.7669], ["O", 0.0217, 0.7551, 0.671], ["O", 0.569, 0.5088, 0.4715], ["O", 0.6047, 0.9861, 0.6041], ["O", 0.5817, 0.9145, 0.7076], ["O", 0.4171, 0.0306, 0.7882], ["O", 0.3327, 0.4734, 0.8566], ["O", 0.6113, 0.5954, 0.5568], ["O", 0.3836, 0.3704, 0.4497], ["La", 0.6438, 0.332, 0.717], ["O", 0.7698, 0.8655, 0.8194], ["La", 0.7506, 0.4833, 0.5198], ["Ti", 0.4711, 0.8895, 0.6076], ["O", 0.048, 0.9542, 0.7956], ["La", 0.9709, 0.7416, 0.8271], ["La", 0.4629, 0.0103, 0.9251], ["O", 0.8828, 0.878, 0.9809], ["La", 0.1822, 0.644, 0.529], ["O", 0.3625, 0.9925, 0.6321], ["La", 0.0067, 0.2669, 0.5099], ["La", 0.7448, 0.9774, 0.6708], ["La", 0.6486, 0.567, 0.9011], ["La", 0.1484, 0.4599, 0.8136], ["O", 0.1214, 0.6174, 0.4502], ["O", 0.7651, 0.7541, 0.6605], ["O", 0.9577, 0.2677, 0.9564], ["La", 0.0989, 0.4271, 0.6068], ["O", 0.5256, 0.2051, 0.9522], ["O", 0.8406, 0.1109, 0.5425], ["O", 0.109, 0.7079, 0.7613], ["O", 0.2715, 0.8966, 0.8902], ["O", 0.2197, 0.2114, 0.4784], ["O", 0.1441, 0.4414, 0.5323], ["Ti", 0.9033, 0.695, 0.6353], ["La", 0.4936, 0.1953, 0.6188], ["La", 0.8059, 0.4014, 0.8055], ["O", 0.2178, 0.5188, 0.9452], ["O", 0.9349, 0.0232, 0.6196], ["La", 0.6361, 0.1254, 0.524], ["O", 0.7065, 0.2084, 0.7834], ["O", 0.2771, 0.8261, 0.7182], ["La", 0.0041, 0.2195, 0.7196], ["O", 0.9301, 0.5381, 0.6454], ["O", 0.6441, 0.6439, 0.9823], ["O", 0.863, 0.3692, 0.7277], ["O", 0.9578, 0.5394, 0.7947], ["O", 0.5114, 0.4925, 0.6761], ["La", 0.492, 0.525, 0.8019], ["Ti", 0.9911, 0.2343, 0.8696], ["La", 0.4562, 0.5483, 0.6018], ["O", 0.9065, 0.3801, 0.5622], ["O", 0.625, 0.1173, 0.445], ["O", 0.6245, 0.4122, 0.8477], ["La", 0.307, 0.683, 0.8871]]}, "definitions": "The barrier for holes is the channel's valence edge less the insulator's, and that for electrons is the insulator's conduction edge less the channel's. By our own rule, the glass's valence edge passes over one filled level for every 20 anions, which in oxides usually puts it 0.2 to 0.7 eV under the highest, and with nitrogen can put it further. Its conduction edge passes over up to as many empty levels that are spread over fewer than ten atoms.", "run_times": ["r²SCAN and HSE06 on the channel's crystal in our DFT code (8 atoms): 40 s on 16 vCPUs (AMD EPYC).", "melt, quench and vibrations of the glass with PET-MAD, 6 runs (92 atoms): 1,781 to 1,910 s each on 4 vCPUs (AMD EPYC).", "r²SCAN relaxation of the glass in our DFT code, 6 runs (92 atoms): 167 to 620 s each on 16 vCPUs (AMD EPYC).", "levels of the glass in our DFT code, once with HSE06 and twice with dielectric-dependent PBE0, 6 runs (92 atoms): 241 to 458 s each on 16 vCPUs (AMD EPYC, Intel Xeon).", "melt and quench of the insulator on the channel with PET-MAD, 10 runs (211 atoms): 438 to 1,113 s each on 16 vCPUs (AMD EPYC, Intel Xeon).", "r²SCAN relaxation of the stack in our DFT code, 10 runs (211 atoms): 295 to 968 s each on 16 vCPUs (Intel Xeon)."]}